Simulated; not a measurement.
{"formula": "Ga2TeS2", "space_group": "Cc", "property": "point defect", "of": {"defect": "F on S's site", "site": ["S", "4a", 0.1877, 0.0886, 0.6061]}, "method": {"name": "HSE06 supercell at one k-point, with the atoms held where r²SCAN+rVV10 left them after a search in PBEsol, and corrected for its size", "program": "VASP 6.6.1, with our DFT code for the band gap and the permittivities, and pydefect 0.10.1 for the correction"}, "notes": ["Charges from +1 to −1 were calculated, in a supercell of 50 atoms whose images lie 10.5 Å apart. There, at one mean-value k-point, away from Γ, VASP relaxed twelve defect structures with PBEsol, and then, with r²SCAN+rVV10, the best at each charge that the defect held. A relaxation stops, often at its first step in the second functional, once it is predicted to gain under 4 meV more in the first or 8 meV in the second, and that gain is counted. One that runs out of steps may have up to 50 meV left. The size correction (after Kumagai and Oba) uses a static permittivity of 9.4 to 14.1 by axis. Of two sites it is on the one that is lowest at a charge of +1, by 0.57 eV in PBEsol. Its other charges were started only there, and on another site its levels may differ.", "Only the nearest neighbours are listed, so longer bonds may be left out.", "The remaining notes are on the crystal's structure and ground state.", "The gap in r²SCAN+rVV10 is typically 20 to 30% too narrow, by our tests.", "With spin–orbit coupling a gap in r²SCAN+rVV10 is usually too narrow, so it needn't be nearer the real one than the gap without."], "caution": "Some of these results are doubtful; see the notes after them.", "structure": {"cell": {"a": 11.956, "b": 6.483, "c": 7.385, "beta": 119.77}, "sites": [["Ga", "4a", 0, 0.0707, 0], ["Ga", "4a", 0.1481, 0.4065, 0.4809], ["Te", "4a", 0.3529, 0.3598, 0.0979], ["S", "4a", 0.0313, 0.4126, 0.1149], ["S", "4a", 0.1877, 0.0886, 0.6061]], "relaxed_in": "r²SCAN+rVV10", "starting_structure": "a calculated one from the Open Quantum Materials Database"}, "values": {"host_band_gap_eV": 2.53, "stable_charges": [1, -1], "transition_levels": [{"charges": "+1/-1", "above_valence_band_eV": 1.63, "below_conduction_band_eV": 0.9}]}, "ground_state": {"method": "r²SCAN+rVV10", "program": "our DFT code", "energy_above_hull_meV_per_atom": 58, "magnetic_order": "none"}, "notes_on_the_results": {"notes": ["VASP then ran HSE06 on three of the defect's structures and on the perfect cell, with the atoms held. Those are the states that were stable in r²SCAN or might become so, and the hybrid hasn't tested any other charge. The valence-band top is the perfect cell's highest level, moved by r²SCAN's step from its k-point to the true top, and the gap of 2.5 eV is HSE06's by our DFT code. These values leave out spin–orbit coupling, which narrows the ground state's gap by 0.11 eV.", "As the Fermi level rises through the gap, the defect's charge goes from +1 to −1. (+1/−1) lies 1.63 eV above the valence-band top and 0.90 eV below the conduction-band bottom. It takes more than one electron at once (negative U), and there the charge 0 lies 0.18 eV higher.", "Counting from the valence-band top, the study from r²SCAN+rVV10's energies, in the same gap, has (+1/−1) at 1.56 eV.", "At a charge of +1, it has 2 Ga at 1.94 to 2.00 Å, where S had 2 Ga at 2.22 Å, and lies 0.8 Å off the site. At a charge of −1, it has 2 Ga at 1.84 to 2.34 Å, where S had 2 Ga at 2.22 Å, and lies 1.1 Å off the site, and one Ga atom has moved 0.7 Å towards the defect's site.", "HSE06 often makes so wide a gap too narrow, by a few tenths of an eV or, in the widest, by over 2 eV, so levels may lie further from one edge or both than is given, and one just inside the true gap may be missed.", "The remaining notes are on the crystal's structure and ground state.", "The crystal lies 58 meV per atom above another structure of this formula, one from the Materials Project in space group I4_1md."], "on_the_method": {"known_error": "Twenty donors' levels were 0.13 eV from measured ones on average, but the eight deeper than 0.1 eV were 0.3 off and the worst 1.2."}}, "run_times": {"this_property": ["Our DFT code, r²SCAN single point, 2 runs (10 atoms): 8 s (36 k-points) and 23 s (180 k-points) on 4 vCPUs (AMD EPYC).", "Our DFT code, r²SCAN single point with band energies (10 atoms, 36 k-points, bands at 90 k-points): 10 s on 16 vCPUs (AMD EPYC).", "Our DFT code, r²SCAN single point with band energies, 3 runs (10 atoms): from 8 s (36 k-points, bands at 5 k-points) to 23 s (100 k-points, bands at 4 k-points) on 4 vCPUs, summing to 42 s.", "Our DFT code, HSE06 single point with band energies (10 atoms, 36 k-points, bands at 1 k-point): 84 s on 16 vCPUs (Intel Xeon).", "Our DFT code, r²SCAN DFPT Γ-point phonons, permittivity and Born charges with their ground state (10 atoms, 60 k-points, further k-points of its own for the field's response): 44 s on 16 vCPUs (AMD EPYC).", "pydefect, finite-size charge corrections, 13 runs: 2 to 3 s each on 4 vCPUs, summing to 28 s.", "Its runs, timed or not, include those on the perfect crystal, and the semilocal search for the defect's structures."]}}